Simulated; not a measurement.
{"formula": "MoTe2", "space_group": "P6_3mc", "property": "one free layer's structure and bands, and the energy to peel it off the crystal", "method": {"name": "r²SCAN+rVV10, with HSE06 for the gap that is marked so", "program": "dft", "known_error": "In our tests its exfoliation energies lay within the wide scatter of measurements for three crystals and 35% under the one measurement for a fourth, the gaps of 11 monolayers were on average a fifth narrower than tunnelling spectra give on a substrate (which itself narrows them), and the ionisation energies of three dichalcogenides were within 0.15 eV of the usual values on a substrate, so that with the narrow gaps their affinities came out 0.4 to 0.6 eV too large, while wide-gap BN's ionisation energy was 1.5 eV too small. Those tests were all without HSE06."}, "notes": ["The layer's other figures leave out spin–orbit coupling.", "The shortest contact between the crystal's layers is Te–Te.", "The layer was relaxed with about 14 Å of vacuum between its images, keeping its symmetry, and wasn't tested for distortions or unstable vibrations. Its cell is converged to about 0.3% by its stress, with any steps made between relaxations in fixed cells.", "The space group and the ground state are the bulk crystal's, as are the sizes of the errors in the later notes, though their warnings about the method hold for the layer too.", "The remaining notes are on the crystal's structure and ground state.", "Without spin–orbit coupling, a narrow gap in r²SCAN+rVV10 of a compound of Sb, Te, Hg or Tl can be too wide as well as too narrow."], "caution": "Some of these results are doubtful; see the notes after them.", "values": {"exfoliation_energy_meV_per_Å2": 20.8, "exfoliation_energy_meV_per_atom": 76, "exfoliation_energy_from_a_better_stacking_meV_per_Å2": 22.5, "layer_band_gap_eV": 1.17, "layer_gap_is_direct": true, "layer_valence_top_at": "K", "layer_conduction_bottom_at": "K", "layer_band_gap_hse06_eV": 1.51, "layer_band_gap_with_spin_orbit_eV": 1.04, "layer_ionisation_energy_eV": 5.08, "layer_electron_affinity_eV": 3.9, "layer_magnetic_order": "none", "layer_thickness_between_outermost_nuclei_Å": 3.59, "layer_strain_when_freed_percent": -0.2, "layer_spacing_in_the_crystal_Å": 7.18, "shortest_contact_between_layers_Å": 4.08}, "structure": {"free_layer": {"layer_group_in_its_standard_setting": "p-6m2", "cell": {"a": 3.539, "b": 3.539, "gamma": 120.0}, "columns": ["element", "x", "y", "height_Å"], "atoms": [["Mo", 0.6667, 0.3333, 0.0], ["Te", 0.0, 0.0, -1.794], ["Te", 0.0, 0.0, 1.794]], "relaxed_in": "r²SCAN+rVV10"}, "bulk_crystal": {"cell": {"a": 3.547, "c": 28.716}, "sites": [["Mo", "2b", "1/3", "2/3", 0], ["Mo", "2b", "1/3", "2/3", 0.2523], ["Te", "2a", 0, 0, 0.0624], ["Te", "2a", 0, 0, 0.4376], ["Te", "2b", "1/3", "2/3", 0.6899], ["Te", "2b", "1/3", "2/3", 0.8147]], "relaxed_in": "r²SCAN+rVV10", "starting_structure": "a calculated one from the Open Quantum Materials Database"}}, "ground_state": {"method": "r²SCAN+rVV10", "program": "dft", "energy_above_hull_meV_per_atom": 8, "magnetic_order": "none"}, "notes_on_the_results": {"notes": ["By an estimate from runs of rigid layers, the crystal would gain 1.7 meV/Å² by sliding its layers to another stacking.", "Where the edges lie is less sure than the gap, since other valleys may come close.", "In HSE06, by the DFT code, at the same positions and without spin–orbit coupling, the layer's gap is 1.51 eV, direct or nearly so. The crystal's gap in HSE06 is 1.29 eV.", "In the DFT code's r²SCAN+rVV10, the layer's gap is 1.04 eV with spin–orbit coupling and 1.17 eV without.", "The remaining notes are on the crystal's structure and ground state.", "The crystal lies 8 meV per atom above another structure of this formula, a measured one (COD 9009147) in space group P6_3/mmc."]}, "run_times": {"this_property": ["r²SCAN+rVV10 single point, 9 runs: from 8 s (3 atoms, 81 k-points, cell with vacuum) to 58 s (12 atoms, 162 k-points) on 4 vCPUs (AMD EPYC), summing to 4.7 min.", "r²SCAN+rVV10 single point, 2 runs (12 atoms, 162 k-points): 24 to 27 s each on 16 vCPUs (AMD EPYC).", "r²SCAN+rVV10 relaxation in a fixed cell, 6 runs (3 atoms, 81 k-points, cell with vacuum): from 10 s (2 steps) to 14 s (4 steps) on 4 vCPUs (AMD EPYC), summing to 68 s.", "r²SCAN+rVV10 single point with band energies, 4 runs (3 atoms, 49 k-points, cell with vacuum): from 10 s (bands at 12 k-points) to 20 s (bands at 53 k-points) on 4 vCPUs (AMD EPYC), summing to 59 s.", "HSE06 single point with band energies, 2 runs: 29 s (3 atoms, 128 k-points, bands at 4 k-points, cell with vacuum) and 82 s (12 atoms, 64 k-points, bands at 3 k-points) on 16 vCPUs (AMD EPYC).", "r²SCAN+rVV10+SOC single point with band energies (3 atoms, 72 k-points, bands at 11 k-points, cell with vacuum): 22 s on 4 vCPUs (AMD EPYC).", "r²SCAN+rVV10+SOC single point with band energies (3 atoms, 72 k-points, with a search for the band edges over many further k-points, cell with vacuum): 11 s on 16 vCPUs (AMD EPYC).", "Together these used 75 vCPU-minutes."]}}